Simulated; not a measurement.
{"material": "amorphous Si₇₇B₂₃ oxide", "nominal_atomic_percent": {"B": 7.97, "O": 65.34, "Si": 26.69}, "how_its_cells_were_made": "The learned potential PET-MAD-S 1.6 cooled 6 melts of about 100 atoms (starting temperature 4500 K) at 120 K/ps, with its pressure corrected to DFT's, to 45% of their starting temperature, and then to 300 K in a few ps. VASP, in r²SCAN+rVV10 without spin, then relaxed each glass's atoms and volume at 0 K. Springs kept the hot anions from pairing. So fast a quench leaves more disorder than a real glass has, and the composition may really crystallise or unmix.", "caution": "Some of these results are doubtful; see the notes after them.", "cell": "Number 1 of 6. One cell's values scatter about the glass's.", "atoms_in_the_cell": {"B": 8, "O": 66, "Si": 27}, "structure": {"method": "A learned potential's quench, last relaxed in r²SCAN+rVV10 by our DFT code.", "cubic_cell_side_angstrom": 11.548, "positions_angstrom": {"B": [[0.43, 0.23, 0.54], [11.0, 9.73, 4.84], [1.91, 9.72, 4.71], [4.16, 3.05, 0.28], [2.34, 3.71, 1.75], [10.81, 5.88, 11.25], [10.03, 2.95, 4.43], [0.39, 8.17, 8.01]], "O": [[9.7, 0.51, 7.26], [6.07, 5.03, 10.58], [0.72, 6.06, 2.99], [5.1, 5.2, 8.17], [0.4, 5.72, 6.38], [7.77, 5.17, 8.65], [2.71, 5.6, 9.49], [4.88, 0.67, 8.94], [6.24, 2.98, 8.86], [9.77, 6.76, 3.33], [4.21, 7.58, 8.84], [5.12, 8.16, 5.03], [11.45, 8.17, 1.77], [2.0, 10.45, 5.85], [10.33, 5.98, 0.98], [0.0, 8.95, 7.15], [4.17, 9.88, 10.07], [1.82, 3.62, 7.14], [4.04, 10.36, 7.43], [3.04, 9.42, 3.97], [1.05, 0.62, 10.93], [8.38, 0.3, 9.5], [4.24, 2.65, 10.53], [0.07, 1.1, 1.53], [7.65, 7.7, 4.53], [9.95, 8.88, 4.91], [6.34, 10.01, 8.67], [10.31, 2.84, 3.1], [6.19, 5.97, 1.45], [7.85, 3.96, 0.69], [2.93, 2.91, 0.85], [2.96, 6.02, 6.94], [10.27, 4.12, 5.09], [4.87, 8.15, 2.41], [0.17, 10.46, 0.7], [0.26, 1.71, 6.09], [9.99, 5.72, 10.17], [0.78, 7.36, 8.93], [8.8, 1.47, 0.28], [3.12, 6.86, 3.87], [0.67, 9.3, 4.32], [6.41, 1.31, 10.92], [7.53, 10.68, 0.21], [5.12, 7.78, 11.38], [9.5, 6.46, 5.95], [0.72, 1.71, 8.64], [2.54, 7.86, 10.83], [9.09, 3.33, 9.96], [7.0, 9.93, 6.0], [8.82, 9.71, 8.07], [5.22, 3.56, 0.99], [10.52, 3.33, 0.59], [9.36, 9.9, 2.07], [2.15, 4.67, 4.76], [0.63, 5.97, 11.11], [1.77, 10.88, 8.56], [7.24, 8.34, 1.3], [2.68, 1.15, 6.95], [10.85, 11.03, 9.36], [9.58, 8.92, 11.49], [1.08, 3.43, 2.2], [10.09, 4.55, 7.75], [6.93, 7.86, 7.13], [10.8, 11.06, 5.06], [9.49, 1.86, 5.05], [2.94, 4.83, 2.24]], "Si": [[9.25, 7.46, 4.69], [6.32, 4.6, 9.05], [5.45, 1.91, 9.77], [2.62, 11.08, 7.17], [7.33, 9.41, 7.54], [8.31, 9.45, 0.87], [9.26, 4.71, 9.12], [4.03, 8.29, 10.31], [4.05, 8.17, 3.81], [10.43, 0.84, 5.87], [9.46, 11.13, 8.54], [1.85, 5.0, 6.31], [11.28, 2.64, 1.85], [10.98, 6.71, 2.28], [0.72, 0.27, 9.38], [10.42, 5.19, 6.29], [2.2, 5.63, 3.45], [1.67, 6.68, 10.13], [6.61, 8.37, 5.57], [9.03, 3.06, 0.01], [10.63, 9.38, 1.15], [5.83, 7.55, 1.26], [4.86, 10.61, 8.8], [7.8, 0.52, 10.99], [1.37, 2.08, 7.19], [3.78, 6.09, 8.33], [6.37, 4.63, 0.57]]}}, "density": {"method": "The volume that VASP's r²SCAN+rVV10 gave after the learned potential's quench.", "known_error": "It was 4% from the measured density (root mean square) in 45 oxide glasses and dense films.", "g_per_cm3": 2.05}, "thermal_conductivity": {"method": "Calculated by the harmonic theory of Allen and Feldman, in r²SCAN+rVV10 without spin, by our plane-wave PAW DFT code. That relaxed the cell's atoms again at its volume, to 0.003 eV/Å, and found its force constants by perturbation theory, at 500 eV and Γ. They were interpolated to 4×4×4 wavevectors, with the long-ranged forces of the Born charges. A mode's diffusivity sums its couplings to the others by the heat flux, and we gave that sum's delta function a Gaussian's standard deviation of 1.6 meV, which is four spacings of the lower half of the modes. The modes have Bose–Einstein statistics, and the structure is frozen at every temperature. Anharmonicity, the long free paths of sound waves, any electrons' heat and a film's interfaces are left out.", "known_error": "It usually reads low, and it failed its check on films. For about 55 bulk oxide glasses at room temperature, it gave a median 0.8 of the measured value, and 0.65 to 1.1 for eight in ten. About a quarter of those were measured as diffusivities, which we multiplied by our own heat capacities. For 19 oxide and nitride films the median was 0.8 too, but that range was 0.5 to 1.6, and it predicted the changes between one laboratory's films no better than assuming none. In–Zn and In–Ga–Zn oxides read 0.45 to 0.75, and no oxide of Hf or Zr could be checked. Other temperatures are nearly unchecked, and the cold values can be much lower still, as Si₃N₄'s was at 100 K.", "at_300_k_w_per_m_k": 0.831, "along_x_y_and_z_at_300_k_w_per_m_k": [0.863, 0.84, 0.788], "by_temperature_w_per_m_k": {"100 K": 0.429, "150 K": 0.584, "200 K": 0.692, "250 K": 0.771, "300 K": 0.831, "400 K": 0.914, "500 K": 0.968, "600 K": 1.0}}, "dielectric_response": {"method": "Perturbation theory in r²SCAN+rVV10 by our DFT code, on a shifted 2×2×2 mesh, with the ions' part from the harmonic modes at Γ. One soft mode can dominate that part in a cell.", "known_error": "These weren't themselves checked against measurements. In 356 oxide cells both constants were a median 2% above those of a method in VASP, whose static constant erred by about 25% against measured oxides. That one was 1.6 to 1.8 times too high for five of nine films with much La or Zr, and only 0.4 to 0.6 of the four highest measured constants, those of Nb₂O₅, SrTa₂O₆, LaLuO₃ and a bismuth borate.", "electronic_dielectric_constant": 2.08, "static_dielectric_constant": 3.52, "mean_born_charges_e": {"B": 2.21, "O": -1.56, "Si": 3.17}}, "notes_on_the_results": {"caution": ["In this cell, as last relaxed in r²SCAN+rVV10 by our DFT code, boron has only two neighbours within 2 Å at 1 of 8 sites. The learned potential's fast quench often leaves such atoms, which a real glass needn't have. In r²SCAN+rVV10, cells with them typically have a harmonic mode at 1,800 to 2,100 cm⁻¹, which cells without them lack."]}, "run_times": ["r²SCAN+rVV10 relaxation, perturbation theory with a field and Allen–Feldman sums in our DFT code (101 atoms): 668 s on 16 vCPUs (AMD EPYC)."]}